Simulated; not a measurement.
{"formula": "K3Sb", "space_group": "Fm-3m", "property": "relaxed structure and formation energy", "method": {"name": "r²SCAN+rVV10", "program": "dft", "known_error": "On compounds with a large volume per atom in our tests, it missed measured formation enthalpies by 0.06 eV per atom and volumes by 1.7% on average. Its competing phases and elements may have used one too. Put on one zero, their energies agreed within 0.13 meV per atom in nine of ten, but about one magnetic run in fifty ended in another state."}, "notes": ["A learned potential took the relaxation's first steps, and DFT finished it. No distortion of lower symmetry was looked for, except any that an order of spins or orbitals brings, so the crystal may be unstable against one.", "The values with spin–orbit coupling rest on a further run, with no atom moved. All the others leave it out.", "The hull is built from a list of measured and predicted phases of these elements, in the same method. Most of those were relaxed by a learned potential and then loosely by DFT, which in a few left the potential's cell as it was.", "A label such as K1 counts that element's sites, in the structure's order.", "The formation energy is relative to bcc K and rhombohedral Sb.", "The gap in r²SCAN+rVV10 is typically 20 to 30% too narrow, by our tests.", "With spin–orbit coupling a gap in r²SCAN+rVV10 is usually too narrow, so it needn't be nearer the real one than the gap without."], "values": {"formation_energy_eV_per_atom": -0.549, "energy_above_hull_meV_per_atom": 0, "cohesive_energy_eV_per_atom": 1.94, "band_gap_eV": 1.4, "gap_is_direct": true, "least_direct_gap_eV": 1.4, "density_g_per_cm3": 2.7, "volume_Å3_per_atom": 36.81, "magnetic_order": "none", "formation_energy_with_spin_orbit_eV_per_atom": -0.549, "band_gap_with_spin_orbit_eV": 1.27, "least_direct_gap_with_spin_orbit_eV": 1.27, "dimensions_of_bonding": 3, "is_polar": false, "nearest_neighbours_Å": {"K–K": 3.63, "K–Sb": 3.63}, "neighbours": {"K1": "8 K at 3.63 Å and 6 Sb at 4.19 Å", "K2": "4 Sb at 3.63 Å and 10 K (4 at 3.63 and 6 at 4.19 Å)", "Sb": "14 K (8 at 3.63 and 6 at 4.19 Å)"}, "lowest_mixture_of_other_formulas": [{"formula": "K27Sb10", "space_group": "C2/m", "share_of_atoms": 0.925, "formation_energy_eV_per_atom": -0.524, "structure_is_by_analogy": true}, {"formula": "K", "share_of_atoms": 0.075}], "energy_above_that_mixture_meV_per_atom": -65}, "measured": ["Measured at an unlisted temperature: a = 8.493 Å (Sommer and McCarroll, Journal of Applied Physics 37, 174, 1966; COD 1539468). The relaxed volume is 3.9% smaller.", "Measured: band gap 1.4 eV (cubic, p-type photocathode).", "Measured: band gap 1.4 eV (cubic, p-type).", "Measured: density 2.59 g/cm³ (cubic, X-ray density).", "Measured: density 2.59 g/cm³ (cubic, BiF3 type, X-ray density).", "Measured on K3Sb (P63/mmc): formation enthalpy -180 kJ/mol (298 K, thermochemical tables).", "Measured on K3Sb (phase not stated): formation enthalpy -188.4 kJ/mol.", "Measured on K3Sb (phase not stated): formation enthalpy -0.4882 eV/atom.", "Measured: volume 38.29 Å³/atom (diffraction)."], "structure": {"cell": {"a": 8.382}, "sites": [["K", "4a", 0, 0, 0], ["K", "8c", 0.25, 0.25, 0.25], ["Sb", "4b", 0.5, 0.5, 0.5]], "relaxed_in": "r²SCAN+rVV10", "before_relaxation": {"source": "a measured one from the Crystallography Open Database", "space_group": "Fm-3m", "cell": {"a": 8.493}, "sites": [["K", "4a", 0, 0, 0], ["K", "8c", 0.25, 0.25, 0.25], ["Sb", "4b", 0.5, 0.5, 0.5]]}}, "notes_on_the_results": {"notes": ["Another structure of this formula, a measured one (COD 1010296) in space group P6_3/mmc, lies 1 meV per atom below the crystal, which counts as a tie, and its volume is about 16% larger.", "The relaxed crystal is itself among the listed phases, one from the Materials Project, and the Materials Project or the COD lists a sample in its space group.", "No moments survive from a start with parallel spins.", "The band gap is direct, at Γ."]}, "run_times": {"relaxation_and_ground_state": ["r²SCAN+rVV10 single point, 2 runs (4 atoms, 4×4×4 k-mesh): 3 s (spin-polarised) and 4 s on 4 vCPUs (AMD EPYC).", "r²SCAN+rVV10 relaxation, 2 runs (4 atoms, 4 steps): 6 s (4×4×4 k-mesh) and 10 s (7×7×7 k-mesh) on 4 vCPUs (AMD EPYC).", "r²SCAN+rVV10 single point with band energies, 2 runs (4 atoms, 4×4×4 k-mesh): 5 s (bands at 2 k-points) and 6 s (bands at 32 k-points) on 4 vCPUs (AMD EPYC).", "r²SCAN+rVV10+SOC single point with band energies (4 atoms, 4×4×4 k-mesh, bands at 7 k-points): 7 s on 4 vCPUs (AMD EPYC).", "r²SCAN+rVV10+SOC single point with band energies (4 atoms, 4×4×4 k-mesh, with a search for the band edges over many further k-points): 5 s on 16 vCPUs (AMD EPYC).", "Together these used 4.1 vCPU-minutes."]}}